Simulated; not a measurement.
{"formula": "C4H12N2S2Zn", "space_group": "C2/c", "property": "band gap", "method": {"name": "HSE06, without phonons or spin–orbit coupling, but for the values that name the coupling", "program": "dft", "known_error": "In our tests on crystals of molecules or rare-gas atoms, HSE06's gap was 2 to 4.6 eV narrower than our G₀W₀'s and 3.8 narrower than one measured band gap, though 0.3 above one edge of absorption."}, "notes": ["HSE06's band edges were sought on its k-mesh, at points where the ground state's bands lie at or near their edges, and where its own levels pointed to a narrower gap. So a place that symmetry doesn't fix is usually taken from those bands, and is only rough.", "Coordinates of k are in the reciprocal axes of the conventional cell."], "structure": {"cell": {"a": 17.914, "b": 4.822, "c": 9.911, "beta": 107.48}, "sites": [["N", "8f", 0.0829, 0.034, 0.3799], ["H", "8f", 0.0744, 0.0935, 0.4733], ["H", "8f", 0.0833, 0.2159, 0.3257], ["H", "8f", 0.163, 0.2757, 0.9751], ["H", "8f", 0.1688, 0.0116, 0.6984], ["H", "8f", 0.2073, 0.0464, 0.4554], ["H", "8f", 0.226, 0.2969, 0.7828], ["Zn", "4e", 0, 0.7797, 0.25], ["C", "8f", 0.1599, 0.099, 0.9044], ["C", "8f", 0.1696, 0.1938, 0.7645], ["S", "8f", 0.0917, 0.4306, 0.6668]], "relaxed_in": "r²SCAN+rVV10", "starting_structure": "a measured one from the Crystallography Open Database"}, "values": {"band_gap_eV": 5.2, "gap_type": "indirect", "valence_top_at": "zone-boundary point k = (0.5, 0.5, 0)", "conduction_bottom_at": "near k = (0.5, 0, 0)", "least_direct_gap_eV": 5.31, "least_direct_gap_at": "Γ", "band_gap_with_spin_orbit_eV": 5.2}, "ground_state": {"method": "r²SCAN+rVV10", "program": "dft", "energy_above_hull_meV_per_atom": 107, "band_gap_eV": 4.29, "magnetic_order": "none"}, "notes_on_the_results": {"notes": ["Spin–orbit coupling doesn't change the gap in r²SCAN on this structure, and so is taken not to change HSE06's.", "The remaining notes are on the crystal's structure and ground state.", "Its volume ends 6% smaller than in the measured structure from which it began. The calculation leaves out thermal and zero-point expansion."]}, "run_times": {"this_property": ["HSE06 single point with band energies (42 atoms, 16 k-points, bands at 5 k-points): 15 s on 16 vCPUs (AMD EPYC).", "r²SCAN single point (42 atoms, 24 k-points): 11 s on 4 vCPUs (AMD EPYC).", "r²SCAN single point (42 atoms, 108 k-points): 8 s on 16 vCPUs (AMD EPYC).", "r²SCAN single point with band energies, 3 runs (42 atoms, 24 k-points): from 4 s (bands at 15 k-points) to 9 s (bands at 67 k-points) on 16 vCPUs (AMD EPYC), summing to 20 s.", "r²SCAN+SOC single point with band energies (42 atoms, 24 k-points, with a search for the band edges over many further k-points): 20 s on 16 vCPUs (AMD EPYC).", "Together these used 18 vCPU-minutes.", "Of these, the runs added for a study of the band edges with spin–orbit coupling (methods run: r²SCAN, r²SCAN+SOC) used 14 vCPU-minutes.", "A calculation may also rest on runs that weren't added for it."]}}